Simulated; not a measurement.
{"fragment": "Si2H6", "formula": "Si2H6", "covered_by": "Ni*, 9 in the cell, or 7.8 a nm²", "face": "NiSi(111)", "about": "Part of a network of reactions for the thermal atomic layer deposition of NiSi on itself. The slab was cut from the crystal at rev-vdW-DF2's lattice (a = 5.156, b = 3.364, c = 5.600 Å), and is 8.2 Å thick, with its lowest 57% of atoms held and Ni and Si outermost. In rev-vdW-DF2 it had the lowest surface energy, by only 1 to 3%, of 39 endings of 9 low-index faces that aren't polar, each in its smallest cell, at chemical potentials midway between those of the film's equilibria with its two neighbouring solids. In rev-vdW-DF2's tests of this slab with Cl, CO and an adatom, a finer k-mesh than the energies' moved an energy of adsorption by up to 0.01 eV (0.8%), a wider cell (where the site was the same) by 0.009 eV (0.7%), and more held layers by 0.03 eV (2.3%), where the percentages are of those energies' mean size.", "method": "Plane-wave PAW DFT in our DFT code. rev-vdW-DF2 made the structures and vibrations, from starts that learned potentials proposed, and r²SCAN+rVV10, optB88-vdW and RPBE are single points on those structures. optB88-vdW is close kin to rev-vdW-DF2, so their agreement shows little. RPBE has no dispersion, so it binds large fragments too weakly, to the slab and to each other. A star marks what is adsorbed. Energies are electronic, with no zero-point energy unless they say so. PET-MAD ran with D3 dispersion. The slab is Ni42Si48, with its lowest 51 atoms held, in a cell of 1.16 nm² by 27.5 Å, with a dipole correction. Its k-mesh is 2×2 shifted for structures and 3×3 shifted for energies, which are extrapolated from a Gaussian smearing of 0.2 eV. Each energy had a search for lower electronic states. rev-vdW-DF2's also tested for a magnet, and the other methods have spin only where it found one. But r²SCAN+rVV10, which favours magnets, was tried with spin on this layer in any case. In a bond or a structure the slab's atoms are marked (s) and the layer's (l), and z is from the slab's highest atom under the layer alone. Atoms count as bonded within 1.22 times the sum of their covalent radii plus 0.1 Å, and hollows of different stacking aren't told apart. The layer serves as the surface. Its atoms stay near their places in the lowest arrangement found in which all touch the slab, and none of the slab's moves by over about 1.8 Å. Each energy is taken against that layer alone. Whatever the equation names is added to the whole layer. Whether such a layer would form, or last at a process's temperature, isn't tested here.", "the_layer_alone_in_rev-vdW-DF2": {"copies_by_their_bonds": {"Ni to 1 Ni and 3 Si": 6, "Ni to 2 Ni and 3 Si": 3}, "contacts_of_bonding_length_between_copies": {"Ni–Ni": 9}}, "known_errors": ["Against 9 binding energies of H, O and small molecules on Ru, Rh and Ir, derived from measurements, the mean absolute error was 0.33 eV (29% of the mean size) in rev-vdW-DF2, 0.49 (43%) in r²SCAN+rVV10, 0.33 (29%) in optB88-vdW and 0.29 (25%) in RPBE. In rev-vdW-DF2, all of them were too strong. RPBE's error is mostly that of NH₃ and two alkanes, which it binds too weakly or not at all. In rev-vdW-DF2, 7 differences between them of over 0.2 eV (0.61 on average) were 25% off, and 100% had the right sign. So rev-vdW-DF2 missed our pass mark (0.2 eV and 25%, with differences under 50% off and 85% right in sign). Trends between faces are barely tested. No measured case had a halogen, a precursor or a large ligand, or was on Mo or a compound.", "That check is of clean faces. Among spectators only two values were checked, water's binding among O on Ru and CO's barrier to burning among O on Rh (with 0.44 of a layer, against the measured 0.5), and the mean absolute error was 0.18 eV (20% of the mean size) in rev-vdW-DF2, 0.33 (37%) in r²SCAN+rVV10, 0.18 (21%) in optB88-vdW and 0.27 (30%) in RPBE. These are too few for a pass.", "A lower arrangement may exist. A fragment that is no step's reactant has seldom had such a start.", "Of 161 random states and tops on covered faces, a search twice as long from another seed found one lower by over 0.1 eV for 29 (18%), by 1.12 eV at most, and only a higher one for 25. It found one for 1 of the 2 that had none.", "In 14 random cases with no spin in the narrower cells, VASP's r²SCAN+rVV10 gave the saddles' heights over their two ends within 0.008 eV of this program's on average (1.0% of their mean size), and 0.04 eV at worst."], "search": "The learned potential PET-MAD relaxed 40 starts. The starts brought the free molecule down onto the layer, so a lower form may lie behind a barrier. Another learned potential relaxed the lowest again, with more starts. DFT relaxed 4 of the proposed structures.", "outcome": "No minimum was found in which it and the layer both stay whole. In rev-vdW-DF2 the lowest of the starts that broke gave SiH2SiH2* + 2 H*.", "run_times": ["a search for a fragment's layers with the learned potential PET-MAD (117 atoms): 2,787 s on 16 vCPUs (AMD EPYC).", "anneals by molecular dynamics, and relaxations with a learned potential, and not DFT (99 atoms): 106 s on one shared H100.", "relaxations with a learned potential, and not DFT, 2 runs (99 to 107 atoms): 1 to 14 s each on one shared H100.", "rev-vdW-DF2 relaxation of a slab in our DFT code, 8 runs (99 to 107 atoms): 80 to 1,079 s each on 16 vCPUs (AMD EPYC, Intel Xeon).", "rev-vdW-DF2 single point on a slab in our DFT code, with a search for lower electronic states, 3 runs (99 atoms): 62 to 419 s each on 16 vCPUs (AMD EPYC, Intel Xeon).", "a search for a fragment's poses with the learned potential PET-MAD (107 atoms): 336 s on 16 vCPUs (Intel Xeon).", "r²SCAN+rVV10 single point on a slab in our DFT code, with a search for lower electronic states, 2 runs (99 atoms): 191 to 416 s each on 16 vCPUs (AMD EPYC).", "optB88-vdW single point on a slab in our DFT code, with a search for lower electronic states (99 atoms): 49 s on 16 vCPUs (AMD EPYC).", "RPBE single point on a slab in our DFT code, with a search for lower electronic states (99 atoms): 40 s on 16 vCPUs (AMD EPYC)."]}